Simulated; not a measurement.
{"formula": "Mg3ZnO4", "space_group": "Pm-3m", "property": "Bader charges", "method": {"name": "r²SCAN, with Bader's analysis of the density", "program": "our DFT code", "known_error": "In our tests on over 100 crystals, our DFT code's and VASP's mean charges of an element differed by 0.01 e in the median, and by about 0.3 e at most, in perchlorates, where our DFT code's match a calculation with all the electrons."}, "notes": ["Sites are numbered by element in the order of the structure's list, and are given only where an element's atoms differ by 0.05 e or more.", "A Bader charge is not an oxidation state: in a salt it's usually smaller, and in an alloy it also counts how the atoms share the space.", "Our own script averages the atoms' charges, and gives any maximum of the density on a bond between two like atoms of a non-metal or metalloid to those atoms.", "The remaining notes are on the crystal's structure and ground state.", "The gap in r²SCAN is typically 20 to 30% too narrow, by our tests."], "values": {"mean_charges_e": {"Mg": 1.75, "Zn": 1.3, "O": -1.64}, "charges_of_unlike_sites_e": {"O1": -1.74, "O2": -1.6}, "mean_basin_volumes_Å3": {"Mg": 4.5, "Zn": 8.4, "O": 13.4}}, "structure": {"cell": {"a": 4.223}, "sites": [["Mg", "3c", 0, 0.5, 0.5], ["Zn", "1a", 0, 0, 0], ["O", "1b", 0.5, 0.5, 0.5], ["O", "3d", 0.5, 0, 0]], "relaxed_in": "r²SCAN", "starting_structure": "a calculated one from the Materials Project"}, "ground_state": {"method": "r²SCAN", "program": "our DFT code", "energy_above_hull_meV_per_atom": 22, "magnetic_order": "none"}, "run_times": {"this_property": ["Our DFT code, r²SCAN single point with Bader charges (8 atoms, 500 k-points): 5 s on 4 vCPUs (AMD EPYC)."]}}